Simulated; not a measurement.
{"formula": "Ca4Ni2RuC5", "space_group": "C2/m", "property": "plasma frequency and Fermi velocity", "method": {"name": "r²SCAN", "program": "The DFT code and BoltzTraP2 26.3.1", "known_error": "In our tests on 28 metals, its plasma frequencies missed the measured ones by 13% in the median and were mostly too high, most of all in the magnets Fe and FeSn, at 1.7 and 2.6 times the measured."}, "notes": ["BoltzTraP2 interpolated the bands from 6298 irreducible k-points. The sums over the Fermi surface are at 300 K, without spin–orbit coupling. The plasma frequency is Drude's, unscreened. All electrons are taken to have one mean free path λ, which isn't calculated. Correlations that make electrons heavier are left out.", "These are the figures of the magnetic order that is given, and can change much with that order."], "caution": "The crystal's structure or ground state is in some doubt; see the notes after the results.", "values": {"plasma_frequency_eV": 2.19, "rms_fermi_velocity_1e5_m_per_s": 2.64, "resistivity_times_mean_free_path_1e-16_ohm_m2": 32.3, "lowest_plasma_frequency_eV": 0.43, "highest_plasma_frequency_eV": 3.46, "resistivity_times_mean_free_path_along_best_axis_1e-16_ohm_m2": 15.0, "resistivity_times_mean_free_path_along_worst_axis_1e-16_ohm_m2": 381, "spin_polarisation_of_current_percent": -11}, "structure": {"cell": {"a": 11.036, "b": 3.902, "c": 9.69, "beta": 112.6}, "sites": [["Ca", "4i", 0.1, 0, 0.3946], ["Ca", "4i", 0.253, 0, 0.8374], ["Ni", "4i", 0.4593, 0, 0.166], ["Ru", "2a", 0, 0, 0], ["C", "2b", 0, 0.5, 0], ["C", "4i", 0.3276, 0, 0.3919], ["C", "4i", 0.3978, 0, 0.312]], "relaxed_in": "r²SCAN", "starting_structure": "a calculated one, made by putting other elements into a structure from the Materials Project or the Crystallography Open Database and relaxing it with the learned potential PET-OMat"}, "ground_state": {"method": "r²SCAN", "program": "dft", "energy_above_hull_meV_per_atom": 40, "magnetic_order": "ferromagnetic", "kind_of_order_is_decided_in_this_method": false}, "notes_on_the_results": {"notes": ["The plasma frequency is 3.46 eV along b, 1.52 along c and 0.43 normal to the bc plane, with a root mean square of 2.19.", "The resistivity times λ is 15.0 × 10⁻¹⁶ Ω m² along b, 42.6 along c and 381 normal to the bc plane, with a harmonic mean of 32.3.", "The mean plasma frequency is 1.46 eV for the majority spin and 1.63 eV for the minority spin, which add in squares. In these sums the two spins have 0.24 and 0.18 states per eV and atom, with root-mean-square velocities of 2.33 and 3.01 × 10⁵ m/s. With one relaxation time, the current's spin polarisation is 11%, in favour of the minority spin.", "The remaining notes are on the crystal's structure and ground state.", "The magnetic order is undecided, since the lowest states are too close to rank with confidence. DFT often gives a metal weak moments that the real one lacks, so this one's may not be real."]}, "run_times": {"this_property": ["r²SCAN single point with band energies, 18 runs (12 atoms, 648 k-points, spin-polarised): from 23 s (bands at 111 k-points) to 67 s (bands at 788 k-points) on 16 vCPUs (AMD EPYC), summing to 15 min.", "BoltzTraP2, band interpolation and Boltzmann transport, 4 runs (12 atoms, 7 bands): from 2 s (111 irreducible k-points) to 31 s (2,240 irreducible k-points) on 4 vCPUs (AMD EPYC), summing to 42 s.", "BoltzTraP2, band interpolation and Boltzmann transport (12 atoms, 7 bands, 6,298 irreducible k-points): 2.0 min on 32 vCPUs (AMD EPYC).", "Together these used 5.1 vCPU-hours."]}}